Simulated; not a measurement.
{"material": "amorphous Si₀.₉Ti₀.₁O₁.₂₂N₀.₅₂ on 4H-SiC", "family": "amorphous insulators on GaN and silicon carbide", "design": {"channel": "4H-SiC", "host": "Si", "guest": "Ti", "share": 0.1, "nitrogen": 0.3}, "what": "one cell of amorphous Si₀.₉Ti₀.₁O₁.₂₂N₀.₅₂", "formula": "Ti4N22O51Si38", "method": "Quenched from the melt with the learned potential PET-MAD, which also gave the vibrations, and relaxed with its cell in r²SCAN (our DFT code). The gap with vibrations is from one snapshot, so its difference from the gap at rest is noisy. A gap is at Γ. It passes over one filled level for every 20 anions, and up to as many empty ones that are spread over fewer than ten atoms. The optical permittivity is from r²SCAN in VASP.", "check_against_measurements": {"summary": "Barriers for holes were compared with 18 photoemission values from three groups, mostly of simple oxides on GaN. A change of insulator within one group's values was 0.63 eV off, against 1.03 eV for predicting no change, but among the metal oxides alone it was hardly better than predicting no change. Barriers for electrons failed the same check (1.6 eV off, no better than no change), and oxynitrides, the interface's own dipole and the other properties are unchecked.", "properties": {"barrier for holes": {"bar": "missed, with an error in a change of 0.63 eV, where 0.5 was allowed and predicting no change gives 1.03", "least_change_taken_as_resolved": "0.65 eV"}}, "failed": {"barrier for electrons": "an error in a change of 1.63 eV, against a bar of 0.50 and 1.60 for predicting no change"}}, "known_limit": "Against 12 measured cases on GaN and SiC, ten of this method's conduction edges were within about 0.8 eV, as often high as low. MgO's was about 3 eV too low, and that of an oxide of Al and Ti 1.5 eV too high. So a change in the barrier for electrons between insulators was no better than predicting none.", "caveats": ["By our own rule, a cell is partly crystallised if its cations' strongest Bragg peak is over half a perfect crystal's. Glassy ones have 0.15 to 0.4 of it, and some lie between.", "The hybrid's gaps of these glasses can miss those of real films by about 2 eV either way. Silica's is 9.9 eV against a measured 8.9 (Afanas'ev and Stesmans, 2000), and MgO's barriers on GaN are 2.3 eV for holes and 0.1 for electrons, against a measured 1.2 and 2.8 (Supardan and colleagues, 2019)."], "quench_ps": 13.8, "partly_crystallised": false, "density_g_cm3": 2.352, "optical_permittivity_zz": 2.678, "gap_ev": {"r2scan": 3.408, "hse06": 4.571, "dielectric_dependent_pbe0": 6.499, "dielectric_dependent_pbe0_with_vibrations": 6.369}, "cations": {"Si": {"anions_around": 3.921, "median_bond_angstrom": 1.641}, "Ti": {"anions_around": 4.5, "median_bond_angstrom": 1.925}}, "largest_force_left_ev_angstrom": 0.032, "structure_from_learned_potential": {"lattice_angstrom": [[11.889, 0.0, 0.0], [0.0, 11.889, 0.0], [0.0, 0.0, 11.889]], "sites_fractional": [["N", 0.644, 0.2881, 0.3827], ["O", 0.8719, 0.5434, 0.9726], ["O", 0.0113, 0.7872, 0.5117], ["N", 0.2824, 0.3927, 0.4645], ["Si", 0.146, 0.9901, 0.9918], ["Si", 0.0242, 0.0053, 0.7836], ["Si", 0.4837, 0.7573, 0.8073], ["Si", 0.3709, 0.4635, 0.3631], ["N", 0.2088, 0.1884, 0.3679], ["O", 0.9952, 0.9134, 0.6881], ["O", 0.8908, 0.0529, 0.0837], ["Si", 0.5661, 0.3415, 0.917], ["O", 0.5871, 0.0665, 0.392], ["O", 0.5695, 0.6877, 0.4396], ["Si", 0.8591, 0.6293, 0.077], ["Si", 0.6199, 0.8336, 0.1802], ["Si", 0.2731, 0.6998, 0.6642], ["O", 0.9233, 0.4225, 0.3623], ["O", 0.9538, 0.6891, 0.7047], ["Si", 0.6284, 0.4226, 0.4051], ["O", 0.717, 0.1416, 0.5526], ["Si", 0.8301, 0.4522, 0.2654], ["O", 0.515, 0.2272, 0.862], ["Si", 0.9012, 0.5625, 0.7081], ["O", 0.3214, 0.7845, 0.3241], ["N", 0.8993, 0.4963, 0.577], ["Si", 0.1437, 0.2277, 0.2531], ["O", 0.5867, 0.3536, 0.1818], ["O", 0.5483, 0.5559, 0.0925], ["O", 0.5286, 0.1695, 0.6604], ["N", 0.1758, 0.3322, 0.1651], ["O", 0.7238, 0.0668, 0.9474], ["O", 0.4584, 0.872, 0.8822], ["Si", 0.6481, 0.1726, 0.4426], ["O", 0.0777, 0.5708, 0.9669], ["N", 0.5713, 0.6623, 0.8756], ["N", 0.9386, 0.7486, 0.1056], ["O", 0.5984, 0.4394, 0.8264], ["O", 0.7324, 0.6728, 0.0462], ["Si", 0.9893, 0.0272, 0.1767], ["Si", 0.3488, 0.8451, 0.444], ["Si", 0.9836, 0.4786, 0.9276], ["O", 0.2855, 0.9655, 0.4481], ["Ti", 0.8337, 0.8358, 0.196], ["N", 0.3126, 0.2651, 0.7412], ["O", 0.2789, 0.9538, 0.9709], ["O", 0.5466, 0.7706, 0.0843], ["N", 0.3453, 0.7546, 0.5551], ["Si", 0.6207, 0.5633, 0.7706], ["O", 0.7372, 0.2086, 0.7675], ["Si", 0.2546, 0.4532, 0.1541], ["Si", 0.4936, 0.435, 0.1259], ["Ti", 0.0763, 0.2507, 0.0498], ["O", 0.1579, 0.7679, 0.6861], ["N", 0.931, 0.9349, 0.2755], ["O", 0.6894, 0.871, 0.4404], ["O", 0.2449, 0.57, 0.6267], ["O", 0.6789, 0.3147, 0.9916], ["Si", 0.1986, 0.2782, 0.487], ["Si", 0.229, 0.6785, 0.2972], ["O", 0.1692, 0.7441, 0.0514], ["Si", 0.6926, 0.7352, 0.4033], ["O", 0.807, 0.3459, 0.1821], ["Si", 0.2232, 0.5236, 0.4993], ["O", 0.7122, 0.4933, 0.3212], ["O", 0.6996, 0.1563, 0.1461], ["N", 0.7139, 0.7501, 0.262], ["O", 0.5425, 0.8046, 0.6926], ["Si", 0.43, 0.1928, 0.7597], ["O", 0.9078, 0.0659, 0.8189], ["N", 0.2174, 0.1566, 0.5668], ["N", 0.381, 0.4367, 0.2191], ["Si", 0.6599, 0.1375, 0.6767], ["Si", 0.7651, 0.5489, 0.5634], ["O", 0.2694, 0.5041, 0.0243], ["O", 0.5379, 0.8993, 0.2662], ["Si", 0.5772, 0.9325, 0.3923], ["O", 0.1418, 0.1247, 0.9847], ["N", 0.0904, 0.9416, 0.115], ["O", 0.9714, 0.485, 0.792], ["O", 0.4994, 0.4656, 0.4018], ["Si", 0.9914, 0.4431, 0.4804], ["Si", 0.5988, 0.6603, 0.0202], ["Si", 0.3619, 0.9632, 0.8671], ["Si", 0.6949, 0.2917, 0.1263], ["Si", 0.0737, 0.7976, 0.1389], ["Si", 0.2386, 0.1499, 0.7102], ["N", 0.1919, 0.5804, 0.1936], ["N", 0.0027, 0.3482, 0.9724], ["N", 0.3534, 0.0575, 0.7676], ["Ti", 0.0328, 0.8684, 0.3834], ["Si", 0.1982, 0.0686, 0.4554], ["O", 0.6947, 0.0168, 0.7353], ["N", 0.7535, 0.5759, 0.7087], ["Si", 0.0277, 0.7874, 0.6475], ["N", 0.293, 0.5849, 0.3903], ["N", 0.0376, 0.16, 0.1974], ["O", 0.355, 0.7102, 0.7759], ["O", 0.0757, 0.9352, 0.8886], ["N", 0.7177, 0.9234, 0.1272], ["Si", 0.1774, 0.6069, 0.0495], ["O", 0.6709, 0.4604, 0.5294], ["O", 0.8748, 0.5555, 0.191], ["O", 0.7765, 0.6615, 0.4818], ["O", 0.5331, 0.5899, 0.6652], ["Si", 0.7752, 0.087, 0.8253], ["O", 0.0806, 0.0048, 0.4343], ["O", 0.1176, 0.0985, 0.7508], ["Si", 0.7542, 0.0508, 0.0781], ["Ti", 0.5022, 0.7144, 0.5757], ["O", 0.4663, 0.38, 0.0038], ["O", 0.0679, 0.3279, 0.5048], ["O", 0.0904, 0.5372, 0.4709], ["O", 0.4774, 0.8878, 0.4712], ["N", 0.1116, 0.7704, 0.2813]]}, "structure_after_r2scan": {"lattice_angstrom": [[11.951, -0.124, -0.026], [-0.124, 11.746, 0.309], [-0.026, 0.309, 11.994]], "sites_fractional": [["N", 0.6484, 0.2865, 0.4111], ["O", 0.8744, 0.5392, 0.9894], ["O", 0.0134, 0.7799, 0.5173], ["N", 0.2768, 0.3927, 0.4656], ["Si", 0.1471, 0.9898, 0.9901], ["Si", 0.0235, 0.0044, 0.782], ["Si", 0.4843, 0.7573, 0.8011], ["Si", 0.3714, 0.4641, 0.3677], ["N", 0.195, 0.195, 0.373], ["O", 0.006, 0.9143, 0.6859], ["O", 0.8902, 0.0329, 0.0899], ["Si", 0.5589, 0.3427, 0.9247], ["O", 0.5902, 0.0675, 0.3573], ["O", 0.5746, 0.6888, 0.4381], ["Si", 0.8576, 0.6323, 0.082], ["Si", 0.6178, 0.8295, 0.168], ["Si", 0.2753, 0.6975, 0.6596], ["O", 0.9141, 0.4247, 0.3751], ["O", 0.9565, 0.6906, 0.7153], ["Si", 0.6264, 0.4219, 0.4191], ["O", 0.6806, 0.0912, 0.551], ["Si", 0.8232, 0.4551, 0.2757], ["O", 0.5092, 0.2296, 0.8675], ["Si", 0.9002, 0.5631, 0.7146], ["O", 0.3152, 0.797, 0.3226], ["N", 0.9021, 0.5015, 0.5848], ["Si", 0.1427, 0.2321, 0.2514], ["O", 0.5826, 0.3372, 0.1916], ["O", 0.5623, 0.5438, 0.0894], ["O", 0.5225, 0.1722, 0.6679], ["N", 0.1828, 0.3376, 0.1626], ["O", 0.7429, 0.1038, 0.9461], ["O", 0.4523, 0.8656, 0.877], ["Si", 0.6387, 0.1574, 0.4401], ["O", 0.0798, 0.5649, 0.973], ["N", 0.5737, 0.6633, 0.8714], ["N", 0.9363, 0.7546, 0.1039], ["O", 0.593, 0.4414, 0.8302], ["O", 0.7353, 0.6762, 0.0386], ["Si", 0.9962, 0.0248, 0.1772], ["Si", 0.3511, 0.8539, 0.4387], ["Si", 0.9803, 0.4758, 0.9389], ["O", 0.3026, 0.9817, 0.4435], ["Ti", 0.8339, 0.8507, 0.1818], ["N", 0.3106, 0.2692, 0.7371], ["O", 0.2762, 0.9459, 0.9708], ["O", 0.5448, 0.7599, 0.079], ["N", 0.3469, 0.7598, 0.5509], ["Si", 0.6211, 0.5665, 0.7698], ["O", 0.7426, 0.2046, 0.7366], ["Si", 0.263, 0.4608, 0.1566], ["Si", 0.4969, 0.4269, 0.1324], ["Ti", 0.0957, 0.2546, 0.0429], ["O", 0.1632, 0.7652, 0.6858], ["N", 0.9343, 0.9292, 0.277], ["O", 0.6933, 0.8741, 0.4224], ["O", 0.2435, 0.5687, 0.622], ["O", 0.6727, 0.3216, 0.9996], ["Si", 0.1898, 0.2781, 0.4913], ["Si", 0.2309, 0.6821, 0.2957], ["O", 0.1632, 0.7482, 0.0495], ["Si", 0.6963, 0.7363, 0.3936], ["O", 0.8019, 0.3519, 0.1917], ["Si", 0.2228, 0.5242, 0.4967], ["O", 0.7041, 0.4927, 0.3256], ["O", 0.7121, 0.1559, 0.1501], ["N", 0.7175, 0.7547, 0.2519], ["O", 0.5415, 0.8114, 0.6864], ["Si", 0.4264, 0.198, 0.763], ["O", 0.9036, 0.0574, 0.807], ["N", 0.2155, 0.152, 0.5687], ["N", 0.3865, 0.4407, 0.2246], ["Si", 0.6472, 0.1238, 0.6766], ["Si", 0.7689, 0.5545, 0.5655], ["O", 0.2771, 0.5182, 0.0268], ["O", 0.5354, 0.8889, 0.2534], ["Si", 0.5798, 0.9307, 0.3723], ["O", 0.1502, 0.1264, 0.9786], ["N", 0.0938, 0.9424, 0.1158], ["O", 0.9627, 0.4835, 0.8049], ["O", 0.4968, 0.4583, 0.4132], ["Si", 0.9885, 0.4465, 0.488], ["Si", 0.6027, 0.6565, 0.0147], ["Si", 0.3572, 0.9573, 0.867], ["Si", 0.6949, 0.2925, 0.1328], ["Si", 0.0717, 0.7966, 0.1394], ["Si", 0.2373, 0.151, 0.7114], ["N", 0.1982, 0.5838, 0.1945], ["N", 0.9975, 0.3396, 0.9791], ["N", 0.3475, 0.0593, 0.7708], ["Ti", 0.0344, 0.8572, 0.3832], ["Si", 0.202, 0.0691, 0.4572], ["O", 0.6783, 0.0133, 0.7604], ["N", 0.7541, 0.5793, 0.7086], ["Si", 0.0331, 0.7866, 0.6508], ["N", 0.2979, 0.5881, 0.389], ["N", 0.0453, 0.1597, 0.1879], ["O", 0.3589, 0.7032, 0.7687], ["O", 0.0715, 0.9358, 0.8921], ["N", 0.7067, 0.9264, 0.1071], ["Si", 0.1776, 0.6112, 0.051], ["O", 0.6717, 0.4669, 0.5364], ["O", 0.8703, 0.5629, 0.2019], ["O", 0.7827, 0.6652, 0.4741], ["O", 0.5355, 0.5956, 0.6637], ["Si", 0.7765, 0.093, 0.819], ["O", 0.0949, 0.9884, 0.4314], ["O", 0.1136, 0.1053, 0.7531], ["Si", 0.7564, 0.0572, 0.0729], ["Ti", 0.505, 0.7216, 0.5702], ["O", 0.4611, 0.3734, 0.0137], ["O", 0.0632, 0.3292, 0.5157], ["O", 0.091, 0.5391, 0.4658], ["O", 0.484, 0.888, 0.4594], ["N", 0.1088, 0.7632, 0.2805]]}, "run_times": ["r²SCAN and HSE06 on the channel's crystal in our DFT code (8 atoms): 8 s on 16 vCPUs (Intel Xeon).", "melt, quench and vibrations of the glass with PET-MAD, 6 runs (115 atoms): 1,601 to 1,998 s each on 4 vCPUs (Intel Xeon).", "r²SCAN relaxation of the glass in our DFT code, 6 runs (115 atoms): 264 to 386 s each on 16 vCPUs (Intel Xeon).", "levels of the glass in our DFT code, once with HSE06 and twice with dielectric-dependent PBE0, 6 runs (115 atoms): 275 to 444 s each on 16 vCPUs (Intel Xeon).", "melt and quench of the insulator on the channel with PET-MAD, 10 runs (288 atoms): 692 to 4,522 s each on 16 vCPUs (AMD EPYC, Intel Xeon).", "r²SCAN relaxation of the stack in our DFT code, 10 runs (384 atoms): 198 to 765 s each on 16 vCPUs (Intel Xeon)."]}